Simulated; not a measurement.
{"formula": "Rb2MoOBr5", "space_group": "I4mm", "property": "magnetic ground state among collinear orders", "method": {"name": "r²SCAN+U+rVV10 (U = 2.7 eV on Mo)", "program": "dft", "known_error": "On oxides and halides with a U in our tests, it told rightly whether a magnet has a net moment or is an antiferromagnet in 158 of 184, missed measured ordered moments by 0.3 μB on average, and gave an order to 10 of 11 that really have none. Its competing phases and elements may have used any of our builds. Put on one zero, their energies agreed within 0.13 meV per atom in nine of ten, but about one magnetic run in fifty ended in another state."}, "notes": ["The moments are spins alone, and a site's is that within a sphere whose radius is about 0.4 of its atom's shortest bond. That holds only a third to three quarters of a 4d or 5d ion's spin.", "A U can give moments to a compound with one d electron that really has none, as it does the metal SrVO₃, and VO₂, whose ions really pair."], "caution": "Some of these results are doubtful; see the notes after them.", "values": {"magnetic_order": "antiferromagnetic", "kind_of_order_is_decided_in_this_method": true, "net_moment_μB_per_formula_unit": 0.0, "site_moments_μB": {"Mo": [0.43, -0.43], "O": [0.11, -0.11]}, "list_of_orders": [{"order": "the ground state's order (spins opposed in half of the Mo–Mo pairs at 7.25 Å and all at 7.43 Å)", "energy_meV_per_magnetic_atom": -3.3}, {"order": "spins opposed in half of the Mo–Mo pairs at 7.25 Å and half at 7.43 Å", "energy_meV_per_magnetic_atom": -1.7}, {"order": "spins opposed in all of the Mo–Mo pairs at 7.25 Å and none at 7.43 Å", "energy_meV_per_magnetic_atom": 0.0}, {"order": "parallel spins", "energy_meV_per_magnetic_atom": 0}]}, "structure": {"cell": {"a": 7.427, "c": 9.984}, "sites": [["Rb", "4b", 0, 0.5, 0], ["Mo", "2a", 0, 0, 0.2273], ["O", "2a", 0, 0, 0.0592], ["Br", "2a", 0, 0, 0.4983], ["Br", "8c", 0.2436, 0.2436, 0.2505]], "relaxed_in": "r²SCAN+U+rVV10 (U = 2.7 eV on Mo)", "starting_structure": "a guess, made by putting other elements into another crystal's structure, and relaxing or resizing it with learned potentials"}, "ground_state": {"method": "r²SCAN+U+rVV10", "program": "dft", "energy_above_hull_meV_per_atom": 13}, "notes_on_the_results": {"notes": ["By their coarse meshes of k-points, the list's energies can be several meV off.", "Spins are opposed in half of the Mo–Mo pairs at 7.25 Å and in all at 7.43 Å. The spins form alternating (110) layers, 5.3 Å apart. With its spins parallel, the net moment is 1.00 μB per formula unit, which counts the spin outside the spheres too.", "This is the lowest state found from five collinear starts. The list's distances and energies, per Mo, are from rougher runs with fewer k-points, on the structure relaxed from parallel spins. With the full k-points, and relaxed only where that promised a gain, this state lies 3.3 meV per Mo below parallel spins. Relaxing this order promised next to no gain, so its structure is the one to which the parallel start relaxed. The list leaves out the state without moments, which lies at +720.", "The electrons with a U may settle in several states, and this is the lowest that a search found in this cell.", "The gap in r²SCAN+U+rVV10 may be too narrow, but a U on Mo or W can also open a gap in a crystal that is really a metal."]}}